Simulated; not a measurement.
{"formula": "Sc2CuAgSn2", "space_group": "P3m1", "property": "band gap", "method": {"name": "HSE06, without phonons or spin–orbit coupling, but for the values that name the coupling", "program": "dft", "known_error": "In our tests HSE06 closed several narrow gaps, of up to 0.3 eV, and an optical one of 0.75 eV. A zero can also be false where the real crystal has a lower symmetry."}, "structure": {"cell": {"a": 4.484, "c": 7.001}, "sites": [["Sc", "1a", 0, 0, 0], ["Sc", "1a", 0, 0, 0.4909], ["Cu", "1b", "1/3", "2/3", 0.1656], ["Ag", "1c", "2/3", "1/3", 0.666], ["Sn", "1b", "1/3", "2/3", 0.7808], ["Sn", "1c", "2/3", "1/3", 0.2597]], "relaxed_in": "r²SCAN", "starting_structure": "a calculated one from the Open Quantum Materials Database"}, "values": {"band_gap_eV": 0.0, "band_gap_with_spin_orbit_eV": 0.0}, "ground_state": {"method": "r²SCAN", "program": "dft", "energy_above_hull_meV_per_atom": 23, "band_gap_eV": 0.0, "band_gap_with_spin_orbit_eV": 0.0, "magnetic_order": "none"}, "notes_on_the_results": {"notes": ["When HSE06 is made self-consistent with spin–orbit coupling, any gap is still under 0.05 eV."]}, "run_times": {"this_property": ["HSE06 single point with band energies (6 atoms, 144 k-points, bands at 2 k-points): 26 s on 16 vCPUs (AMD EPYC).", "HSE06+SOC single point with band energies (6 atoms, 144 k-points, bands at 2 k-points): 3.8 min on 16 vCPUs (AMD EPYC).", "Together these used 68 vCPU-minutes."]}}